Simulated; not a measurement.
{"formula": "Ca2Ir2ZnSn3", "space_group": "Cm", "property": "orbital make-up of the electronic states", "method": {"name": "r²SCAN, with Löwdin's projections of the states", "program": "our DFT code", "known_error": "In our tests on 61 crystals, our DFT code and VASP agreed within 0.05 eV on a centre and 1 point on a share nine times in ten, but another choice of orbitals often changes a share by 10 to 60% of itself, and typically moves a centre by 0.1 eV, or by 0.3 for an early metal's d and 0.7 for a metal's p."}, "notes": ["Our DFT code projects the states on free atoms' orbitals, made orthogonal by Löwdin's method, and our own script averages over energy, so counts and shares are approximate.", "A shell's centre is the mean energy of the middle 80% of its filled states, over all its element's atoms, and its marks are the means around their 10% and 90% points. Its count includes its share of the bonds, so a formally empty shell has one too.", "In our tests against measurement (in arXiv:1505.05245 and arXiv:2007.11150), r²SCAN put the d states of Zn and Cd 1.6 to 3.2 eV too high.", "Energies are from the Fermi level, and states are counted down to −12 eV, or −17 for Zn 3d, Sn 5s and Sn 5p. A shell may have gaps between its marks, so its centre is a mean and needn't be a level. Weight in a distant band can pull a mark far out, and the centre too.", "Densities of states are of both spins, and are converged to about 5%, except beside narrow peaks and in dips. Those at the Fermi level are averaged over about 0.1 eV, so beside a steep edge they take in its tail.", "The rest of the states lies in shells that aren't named, such as most elements' outer s, or in no orbital, as between the atoms. Most metals' empty p shells aren't projected on, so their neighbours' counts and shares take in part of that weight.", "The empty d shell of Ca is projected on for the shares, and not for the counts.", "The d shell of Ca is wide enough to take in part of the neighbours' states, so its weight at the Fermi level can be too high.", "These states are calculated without spin–orbit coupling, which would split Ir 5d and Sn 5p."], "values": {"filled_shells": {"Ir 5d": {"electrons_per_atom": 8.4, "centre_eV": -2.51, "lower_mark_eV": -4.4, "upper_mark_eV": -1.1}, "Zn 3d": {"electrons_per_atom": 10.0, "centre_eV": -7.11, "lower_mark_eV": -7.3, "upper_mark_eV": -6.9}, "Sn 5s": {"electrons_per_atom": 1.5, "centre_eV": -7.74, "lower_mark_eV": -9.9, "upper_mark_eV": -2.8}, "Sn 5p": {"electrons_per_atom": 3.1, "centre_eV": -3.2, "lower_mark_eV": -6.6, "upper_mark_eV": -0.6}}, "states_at_the_fermi_level_per_eV_per_atom": 0.41, "mean_states_per_eV_per_atom_in_ranges_from_the_fermi_level": {"−1.5 to 0 eV": 0.55, "−0.3 to 0 eV": 0.44, "0 to 0.3 eV": 0.41, "0 to 1.5 eV": 0.31}, "shares_at_the_fermi_level_percent": {"Sn 5p": 35, "Ir 5d": 27, "Ca 3d": 18, "Sn 5s": 3, "the rest": 17}, "states_at_the_fermi_level_per_eV_per_atom_of_its_element": {"Ca 3d": 0.29, "Ir 5d": 0.44, "Zn 3d": 0.013, "Sn 5s": 0.038, "Sn 5p": 0.38}}, "structure": {"cell": {"a": 10.652, "b": 4.307, "c": 7.519, "beta": 89.86}, "sites": [["Ca", "2a", 0, 0, 0], ["Ca", "2a", 0.1336, 0, 0.5227], ["Ir", "2a", 0.2762, 0, 0.0076], ["Ir", "2a", 0.8503, 0, 0.5036], ["Zn", "2a", 0.7246, 0, 0.8088], ["Sn", "2a", 0.4134, 0, 0.7105], ["Sn", "2a", 0.4189, 0, 0.305], ["Sn", "2a", 0.7084, 0, 0.1999]], "relaxed_in": "r²SCAN", "starting_structure": "a calculated one from the Open Quantum Materials Database"}, "ground_state": {"method": "r²SCAN", "program": "our DFT code", "energy_above_hull_meV_per_atom": 15, "magnetic_order": "none"}, "notes_on_the_results": {"notes": ["Within 1.5 eV of the Fermi level the density of states, per eV and atom and averaged over about 0.1 eV, is highest (0.75) at the lower end of that range. Within 1.5 eV of the Fermi level it is lowest (0.18) at +1.20 eV."]}, "run_times": {"this_property": ["Our DFT code, r²SCAN single point with density of states, 2 runs (8 atoms, 405 k-points, 2,601-point k-mesh for the density of states): 70 to 78 s each on 16 vCPUs (AMD EPYC).", "Of these, the runs added for the analysis of the shells (methods run: r²SCAN) used 19 vCPU-minutes.", "Of these, the runs added for the analysis of the Fermi level (methods run: r²SCAN) used 21 vCPU-minutes.", "A calculation may also rest on runs that weren't added for it."]}}